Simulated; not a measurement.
{"material": "amorphous Pr₀.₈B₀.₂O₁.₅ on monolayer WS₂", "family": "amorphous insulators on monolayer channels", "design": {"channel": "WS2", "host": "Pr", "guest": "B", "share": 0.2, "nitrogen": 0}, "what": "one periodic stack of amorphous Pr₀.₈B₀.₂O₁.₅ and monolayer WS₂, with two interfaces", "formula": "Pr35W12B9H8O70S24", "method": "A stack is periodic, with one perfect trigonal prismatic sheet of 12 formula units between the two faces of a film of the insulator. The film was melted and quenched alone by the learned potential PET-MAD, with every mass set to 25 u, and four hydrogens on each face, which extra anions balance (two H₂O in an oxide). Restraints kept it within 21 Å, the anions apart, and each hydrogen on an anion near its face. That potential, with D3's dispersion, laid the sheet on the film and set the stack's height. Then r²SCAN+rVV10 relaxed its atoms for up to about eight steps at Γ, and r²SCAN at one other k-point lined up the sheet and the film's middle by the potentials at their atoms. The insulator's edges are medians over 6 cells of the glass alone, which PET-MAD quenched and r²SCAN relaxed. They are from PBE0 with 1/ε∞ of exact exchange, in one snapshot of PET-MAD's zero-point and 300 K vibrations. The sheet is cut from the 2H crystal, as r²SCAN+rVV10 relaxes that. Its edges are the free sheet's in HSE06, each moved as spin–orbit coupling moves r²SCAN's. The code is our DFT code, but for the crystal, the spin–orbit shifts and the glass's ε∞, which are VASP's.", "check_against_measurements": {"summary": "This method failed its check, against 20 barriers for holes by photoemission on MoS₂ and WS₂ of one or more layers. A change of insulator was 1.31 eV off (root mean square), where 0.5 was allowed and predicting no change gives 1.28. The values were 1.0 eV off, and the worst, one each of TiO₂ and ZnO, 2.5 eV. Three changes of channel on silica were 0.95 eV off, against 0.57. Six conduction edges by internal photoemission were from 0.4 eV too low to 1.4 eV too high. These figures are from before hydrogen was tethered to the anions in the melt. The channel's gap, which the barrier for electrons subtracts, is unchecked, as are the density, the permittivity and the bonds.", "properties": {}}, "known_limit": "Where our DFT code holds a lanthanide's 4f shell in the core, it uses pslibrary's PAW files with an added f projector. That projector was set by agreement with VASP, so a repeat in VASP isn't wholly independent.", "caveats": ["The barriers rest on the dipoles of the film's faces, which the potential and the assumed amount of hydrogen set, and the standard errors leave that out. The potential feels no long-range field, and nothing keeps a film unpolarised. So a stack's barriers are for the film's middle, between faces whose own can differ by 2 eV. An insulator that is grown on a sheet may meet it quite differently, and its screening of the sheet's gap isn't included.", "A stack has a gap if r²SCAN gives it over 0.3 eV at its one k-point. The others are averaged in, and the mean is unsound if they are the majority.", "The learned potential treated Pr as La. DFT has Pr with its 4f shell in the core, so the edges leave out any 4f levels.", "By our own rule, a cell is partly crystallised if its cations' strongest Bragg peak is over half a perfect crystal's. Glassy ones have 0.15 to 0.4 of it, and some lie between.", "The hybrid's gaps of these glasses can miss those of real films by about 2 eV either way. Silica's is 9.9 eV against a measured 8.9 (Afanas'ev and Stesmans, 2000).", "The quick quench leaves defects in some films, such as molecules of water, or silicon with under four anions."], "this_stack": {"electron_barrier_ev": 3.791, "hole_barrier_ev": -0.414, "r2scan_gap_at_one_k_point_ev": 0.787}, "mean_of_all_stacks": {"electron_barrier_ev": 3.317, "hole_barrier_ev": 0.06, "percent_with_a_gap": 100.0}, "partly_crystallised": false, "strongest_bragg_peak_of_the_cations": 0.383, "closest_pair_across_without_hydrogen": {"atoms": "S–O", "angstrom": 2.74}, "hydrogens_on_no_anion": 0, "oxygens_with_two_or_more_hydrogens": 0, "quench_ps": 16.2, "structure_from_learned_potential": {"lattice_angstrom": [[10.97, 0.0, 0.0], [-5.485, 9.5, 0.0], [0.0, 0.0, 25.138]], "sites_fractional": [["W", 0.1607, 0.6675, 0.0569], ["S", 0.8288, 0.3382, 0.9956], ["S", 0.8269, 0.3351, 0.1188], ["W", 0.3282, 0.0024, 0.0552], ["S", 0.996, 0.6688, 0.994], ["S", 0.9956, 0.6705, 0.119], ["W", 0.1635, 0.1704, 0.0564], ["S", 0.83, 0.837, 0.9928], ["S", 0.8295, 0.8373, 0.1179], ["W", 0.3293, 0.503, 0.0563], ["S", 0.9973, 0.1705, 0.9946], ["S", 0.9953, 0.1686, 0.1184], ["W", 0.4969, 0.8355, 0.0559], ["S", 0.1608, 0.5014, 0.9948], ["S", 0.1624, 0.5019, 0.1191], ["W", 0.4949, 0.3356, 0.0558], ["S", 0.1615, 0.0037, 0.9942], ["S", 0.163, 0.0029, 0.1181], ["W", 0.6629, 0.6714, 0.0557], ["S", 0.3294, 0.3373, 0.9938], ["S", 0.3297, 0.3365, 0.1184], ["W", 0.8289, 0.0025, 0.0558], ["S", 0.4953, 0.6685, 0.9937], ["S", 0.4961, 0.6697, 0.1184], ["W", 0.6614, 0.1683, 0.0556], ["S", 0.3284, 0.8335, 0.9947], ["S", 0.3289, 0.8367, 0.1178], ["W", 0.8296, 0.5043, 0.0571], ["S", 0.4957, 0.17, 0.9931], ["S", 0.494, 0.1663, 0.1164], ["W", 0.9955, 0.8359, 0.056], ["S", 0.6633, 0.5031, 0.9947], ["S", 0.6618, 0.505, 0.1176], ["W", 0.9956, 0.3363, 0.0571], ["S", 0.6627, 0.0029, 0.993], ["S", 0.6624, 0.003, 0.118], ["O", 0.3849, 0.0919, 0.2462], ["Pr", 0.9778, 0.0831, 0.409], ["O", 0.0972, 0.445, 0.6177], ["Pr", 0.8842, 0.6809, 0.3812], ["O", 0.8297, 0.6576, 0.472], ["O", 0.254, 0.6594, 0.5315], ["O", 0.7571, 0.4877, 0.7849], ["O", 0.8153, 0.4468, 0.3982], ["O", 0.592, 0.1797, 0.4293], ["O", 0.7021, 0.5, 0.5865], ["O", 0.0056, 0.9934, 0.6557], ["Pr", 0.3271, 0.8022, 0.394], ["Pr", 0.6946, 0.0379, 0.8342], ["O", 0.4335, 0.9873, 0.6006], ["O", 0.6632, 0.9487, 0.7483], ["O", 0.8172, 0.0381, 0.4834], ["Pr", 0.2982, 0.4793, 0.5717], ["O", 0.2171, 0.3775, 0.4802], ["Pr", 0.2237, 0.7286, 0.6305], ["O", 0.8113, 0.7409, 0.7312], ["O", 0.6307, 0.1683, 0.2464], ["B", 0.3875, 0.0522, 0.5676], ["O", 0.9093, 0.409, 0.2818], ["O", 0.0876, 0.0092, 0.4705], ["O", 0.1446, 0.9457, 0.7833], ["Pr", 0.6205, 0.0451, 0.6667], ["B", 0.5753, 0.4965, 0.5817], ["O", 0.4947, 0.8063, 0.8417], ["O", 0.8545, 0.9294, 0.8343], ["O", 0.4488, 0.2859, 0.4301], ["Pr", 0.0176, 0.6779, 0.7565], ["O", 0.8944, 0.5363, 0.6818], ["Pr", 0.2769, 0.7346, 0.8721], ["O", 0.24, 0.8527, 0.3103], ["O", 0.8421, 0.3599, 0.5082], ["Pr", 0.857, 0.3976, 0.6014], ["O", 0.5212, 0.4917, 0.53], ["B", 0.9182, 0.9056, 0.3071], ["O", 0.6274, 0.2082, 0.8455], ["O", 0.4267, 0.36, 0.7503], ["Pr", 0.4116, 0.7189, 0.748], ["O", 0.0406, 0.9268, 0.3316], ["O", 0.8491, 0.858, 0.5658], ["O", 0.9398, 0.2736, 0.3786], ["O", 0.0098, 0.6683, 0.5789], ["Pr", 0.6812, 0.4184, 0.4806], ["O", 0.7487, 0.1357, 0.5845], ["O", 0.8227, 0.7686, 0.2912], ["O", 0.1867, 0.2405, 0.718], ["O", 0.0888, 0.6928, 0.4253], ["O", 0.5477, 0.3272, 0.2138], ["Pr", 0.9093, 0.0131, 0.7378], ["O", 0.3511, 0.047, 0.4028], ["Pr", 0.7069, 0.7841, 0.4922], ["Pr", 0.0267, 0.4518, 0.4452], ["Pr", 0.4245, 0.8956, 0.2489], ["Pr", 0.0795, 0.8029, 0.5046], ["O", 0.2015, 0.2609, 0.3574], ["Pr", 0.0579, 0.9514, 0.8716], ["Pr", 0.6283, 0.0645, 0.5089], ["O", 0.8848, 0.241, 0.8896], ["O", 0.508, 0.7997, 0.5305], ["O", 0.2792, 0.8316, 0.7848], ["Pr", 0.1167, 0.3928, 0.3076], ["O", 0.3064, 0.9784, 0.8827], ["Pr", 0.6488, 0.4458, 0.6995], ["Pr", 0.8978, 0.7504, 0.6356], ["Pr", 0.722, 0.6823, 0.8176], ["O", 0.5264, 0.7151, 0.2572], ["O", 0.3665, 0.8774, 0.4862], ["O", 0.5837, 0.4576, 0.8712], ["O", 0.2795, 0.6344, 0.2572], ["O", 0.5399, 0.2831, 0.305], ["O", 0.21, 0.1881, 0.8582], ["Pr", 0.8202, 0.4329, 0.8625], ["O", 0.9399, 0.2186, 0.7846], ["O", 0.3635, 0.474, 0.2737], ["O", 0.2427, 0.0026, 0.5673], ["O", 0.2002, 0.2365, 0.5868], ["Pr", 0.4294, 0.219, 0.8267], ["B", 0.2695, 0.9478, 0.7698], ["O", 0.9198, 0.7075, 0.8537], ["Pr", 0.0466, 0.3734, 0.7103], ["B", 0.5187, 0.2148, 0.2533], ["O", 0.8099, 0.8452, 0.4057], ["O", 0.0654, 0.5383, 0.8344], ["O", 0.8819, 0.0083, 0.3104], ["Pr", 0.9437, 0.0981, 0.5856], ["O", 0.179, 0.6173, 0.7145], ["O", 0.1294, 0.8408, 0.677], ["O", 0.6052, 0.5699, 0.3564], ["B", 0.3776, 0.7766, 0.5159], ["Pr", 0.3801, 0.4738, 0.4054], ["O", 0.6507, 0.267, 0.6649], ["O", 0.8821, 0.1524, 0.6725], ["O", 0.4753, 0.1689, 0.537], ["Pr", 0.6067, 0.5332, 0.271], ["Pr", 0.2756, 0.194, 0.5061], ["O", 0.5268, 0.9488, 0.3289], ["Pr", 0.2789, 0.1099, 0.3257], ["Pr", 0.6466, 0.8212, 0.3433], ["B", 0.2973, 0.35, 0.7446], ["O", 0.2718, 0.4511, 0.766], ["Pr", 0.2393, 0.0867, 0.6641], ["B", 0.387, 0.6073, 0.2608], ["O", 0.3772, 0.0629, 0.7458], ["O", 0.5033, 0.499, 0.6255], ["O", 0.4452, 0.7936, 0.6671], ["B", 0.4629, 0.168, 0.421], ["Pr", 0.1148, 0.3354, 0.8489], ["O", 0.4914, 0.7234, 0.4151], ["O", 0.2123, 0.5374, 0.377], ["O", 0.3069, 0.5382, 0.8884], ["Pr", 0.727, 0.2463, 0.3452], ["H", 0.4775, 0.2904, 0.1862], ["H", 0.1425, 0.8135, 0.301], ["H", 0.6905, 0.2157, 0.2162], ["H", 0.9065, 0.4377, 0.2459], ["H", 0.3521, 0.017, 0.9163], ["H", 0.5559, 0.4593, 0.9074], ["H", 0.8782, 0.2275, 0.9274], ["H", 0.4014, 0.5556, 0.8917]]}, "structure_after_r2scan": {"lattice_angstrom": [[10.97, 0.0, 0.0], [-5.485, 9.5, 0.0], [0.0, 0.0, 25.138]], "sites_fractional": [["W", 0.1374, 0.6496, 0.0614], ["S", 0.8053, 0.3197, 0.999], ["S", 0.8028, 0.3175, 0.1236], ["W", 0.3043, 0.9843, 0.0592], ["S", 0.9723, 0.6512, 0.9984], ["S", 0.9719, 0.652, 0.1239], ["W", 0.1393, 0.1523, 0.0612], ["S", 0.8061, 0.8198, 0.9978], ["S", 0.8053, 0.8186, 0.1236], ["W", 0.305, 0.485, 0.0611], ["S", 0.9728, 0.152, 0.9992], ["S", 0.9721, 0.1512, 0.124], ["W", 0.4723, 0.8176, 0.0602], ["S", 0.1365, 0.4825, 0.9992], ["S", 0.1384, 0.4842, 0.1243], ["W", 0.4715, 0.3183, 0.0605], ["S", 0.136, 0.9854, 0.998], ["S", 0.1397, 0.9848, 0.123], ["W", 0.6389, 0.6541, 0.0603], ["S", 0.3049, 0.3193, 0.9981], ["S", 0.3061, 0.3185, 0.1236], ["W", 0.8055, 0.985, 0.0611], ["S", 0.4711, 0.6504, 0.998], ["S", 0.472, 0.6521, 0.1232], ["W", 0.6373, 0.151, 0.0602], ["S", 0.304, 0.8148, 0.998], ["S", 0.3058, 0.8192, 0.1226], ["W", 0.8059, 0.4861, 0.0612], ["S", 0.4722, 0.1529, 0.9971], ["S", 0.4693, 0.1481, 0.1214], ["W", 0.9715, 0.8181, 0.0609], ["S", 0.6395, 0.4864, 0.999], ["S", 0.6392, 0.4889, 0.1221], ["W", 0.9713, 0.3181, 0.0618], ["S", 0.6394, 0.9849, 0.9978], ["S", 0.6377, 0.9847, 0.123], ["O", 0.3903, 0.0973, 0.2486], ["Pr", 0.9881, 0.0921, 0.4037], ["O", 0.1017, 0.4446, 0.6143], ["Pr", 0.9072, 0.6966, 0.38], ["O", 0.8357, 0.6649, 0.4674], ["O", 0.3067, 0.6833, 0.5405], ["O", 0.7673, 0.4851, 0.7805], ["O", 0.8318, 0.4597, 0.3911], ["O", 0.6148, 0.1993, 0.4271], ["O", 0.7101, 0.5063, 0.578], ["O", 0.0059, 0.996, 0.6559], ["Pr", 0.3442, 0.8111, 0.4016], ["Pr", 0.68, 0.022, 0.8346], ["O", 0.4178, 0.0011, 0.6098], ["O", 0.6527, 0.9572, 0.7483], ["O", 0.8399, 0.0518, 0.4796], ["Pr", 0.303, 0.4749, 0.5695], ["O", 0.2187, 0.3806, 0.4808], ["Pr", 0.2239, 0.7236, 0.6286], ["O", 0.795, 0.7299, 0.7259], ["O", 0.6301, 0.1602, 0.2453], ["B", 0.3884, 0.0556, 0.5665], ["O", 0.9115, 0.3749, 0.2704], ["O", 0.1191, 0.0265, 0.4543], ["O", 0.1109, 0.9368, 0.7788], ["Pr", 0.6262, 0.0493, 0.661], ["B", 0.5809, 0.4969, 0.5742], ["O", 0.472, 0.8062, 0.8439], ["O", 0.8271, 0.91, 0.832], ["O", 0.4571, 0.2893, 0.4282], ["Pr", 0.0111, 0.6675, 0.7505], ["O", 0.8883, 0.547, 0.6748], ["Pr", 0.2463, 0.7385, 0.8687], ["O", 0.2498, 0.8536, 0.3163], ["O", 0.8463, 0.3625, 0.5046], ["Pr", 0.8629, 0.4001, 0.5996], ["O", 0.5224, 0.4902, 0.5229], ["B", 0.9206, 0.9035, 0.3034], ["O", 0.6196, 0.1972, 0.8477], ["O", 0.4752, 0.4108, 0.763], ["Pr", 0.4016, 0.7321, 0.7484], ["O", 0.0506, 0.9328, 0.3233], ["O", 0.8982, 0.8716, 0.5537], ["O", 0.9556, 0.2849, 0.3755], ["O", 0.0204, 0.6682, 0.5749], ["Pr", 0.691, 0.4293, 0.4763], ["O", 0.7609, 0.1457, 0.5832], ["O", 0.8251, 0.761, 0.2908], ["O", 0.2654, 0.2951, 0.708], ["O", 0.1025, 0.703, 0.4283], ["O", 0.5601, 0.3286, 0.2126], ["Pr", 0.8879, 0.9946, 0.7346], ["O", 0.3763, 0.0515, 0.4022], ["Pr", 0.7233, 0.7999, 0.4878], ["Pr", 0.0312, 0.4593, 0.4419], ["Pr", 0.4318, 0.8996, 0.2575], ["Pr", 0.0699, 0.8152, 0.5041], ["O", 0.218, 0.2744, 0.3532], ["Pr", 0.042, 0.9539, 0.8636], ["Pr", 0.6553, 0.0879, 0.5042], ["O", 0.8923, 0.2395, 0.8864], ["O", 0.5589, 0.8417, 0.536], ["O", 0.2621, 0.8397, 0.7818], ["Pr", 0.1361, 0.4056, 0.3067], ["O", 0.2754, 0.9685, 0.886], ["Pr", 0.649, 0.451, 0.6926], ["Pr", 0.9097, 0.7552, 0.6312], ["Pr", 0.7153, 0.6618, 0.8126], ["O", 0.5328, 0.7208, 0.2566], ["O", 0.4027, 0.8937, 0.4895], ["O", 0.5993, 0.4529, 0.8736], ["O", 0.2855, 0.6384, 0.2489], ["O", 0.5537, 0.2892, 0.3048], ["O", 0.218, 0.1976, 0.8624], ["Pr", 0.82, 0.4256, 0.8577], ["O", 0.9828, 0.2131, 0.7806], ["O", 0.3687, 0.4748, 0.259], ["O", 0.2432, 0.0054, 0.5601], ["O", 0.1998, 0.2301, 0.585], ["Pr", 0.4313, 0.2254, 0.8265], ["B", 0.2431, 0.952, 0.7674], ["O", 0.9199, 0.7024, 0.8572], ["Pr", 0.0831, 0.3618, 0.7041], ["B", 0.5273, 0.2166, 0.254], ["O", 0.825, 0.8539, 0.4027], ["O", 0.0619, 0.5362, 0.831], ["O", 0.8783, 0.0013, 0.3073], ["Pr", 0.9519, 0.1002, 0.5836], ["O", 0.171, 0.6058, 0.7133], ["O", 0.1306, 0.8406, 0.6756], ["O", 0.5991, 0.5691, 0.3578], ["B", 0.4227, 0.8029, 0.5222], ["Pr", 0.387, 0.4815, 0.4106], ["O", 0.6516, 0.2676, 0.6614], ["O", 0.8858, 0.1544, 0.6718], ["O", 0.482, 0.1667, 0.535], ["Pr", 0.6066, 0.5306, 0.2736], ["Pr", 0.2867, 0.1978, 0.503], ["O", 0.5437, 0.9546, 0.3348], ["Pr", 0.2894, 0.1139, 0.3309], ["Pr", 0.6512, 0.8144, 0.3441], ["B", 0.3459, 0.3905, 0.7465], ["O", 0.2952, 0.4707, 0.7706], ["Pr", 0.2431, 0.0861, 0.6576], ["B", 0.3937, 0.6113, 0.2529], ["O", 0.3493, 0.076, 0.748], ["O", 0.5078, 0.4941, 0.6188], ["O", 0.449, 0.7972, 0.6658], ["B", 0.4808, 0.1768, 0.4198], ["Pr", 0.1287, 0.3484, 0.8463], ["O", 0.5103, 0.732, 0.4217], ["O", 0.2336, 0.5543, 0.3756], ["O", 0.2908, 0.5573, 0.9021], ["Pr", 0.7392, 0.2482, 0.3437], ["H", 0.4723, 0.301, 0.1946], ["H", 0.1564, 0.828, 0.3042], ["H", 0.7231, 0.2308, 0.2332], ["H", 0.9307, 0.4456, 0.2439], ["H", 0.3263, 0.0194, 0.9172], ["H", 0.5685, 0.4681, 0.9076], ["H", 0.8749, 0.2239, 0.924], ["H", 0.3889, 0.6087, 0.8916]]}, "definitions": "The barrier for holes is the channel's valence edge less the insulator's, and that for electrons is the insulator's conduction edge less the channel's. By our own rule, the glass's valence edge passes over one filled level for every 20 anions, which in oxides usually puts it 0.2 to 0.7 eV under the highest, and with nitrogen can put it further. Its conduction edge passes over up to as many empty levels that are spread over fewer than ten atoms.", "run_times": ["r²SCAN and HSE06 on the channel in our DFT code, 2 runs (3 to 12 atoms): 22 to 28 s each on 16 vCPUs (AMD EPYC, Intel Xeon).", "melt, quench and vibrations of the glass with PET-MAD, 6 runs (100 atoms): 1,497 to 2,666 s each on 4 vCPUs (AMD EPYC).", "r²SCAN relaxation of the glass in our DFT code, 6 runs (100 atoms): 175 to 558 s each on 16 vCPUs (AMD EPYC).", "levels of the glass in our DFT code, once with HSE06 and twice with dielectric-dependent PBE0, 6 runs (100 atoms): 219 to 493 s each on 16 vCPUs (AMD EPYC, Intel Xeon).", "melt and quench of the film with PET-MAD, 16 runs (122 atoms): 858 to 2,752 s each on 4 vCPUs (AMD EPYC, Intel Xeon).", "relaxation of the sheet on the film with PET-MAD and D3, 16 runs (158 atoms): 400 to 830 s each on 4 vCPUs (AMD EPYC).", "r²SCAN+rVV10 relaxation of the stack in our DFT code, 16 runs (158 atoms): 98 to 205 s each on 16 vCPUs (AMD EPYC, Intel Xeon)."]}